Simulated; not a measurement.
{"formula": "KSb4O6I", "space_group": "P6/mmm", "property": "refractive index and optical absorption", "method": {"name": "r²SCAN by independent particles, moved to HSE06's gap, without excitons, local fields, phonons or spin–orbit coupling", "program": "dft", "known_error": "In our tests on 54 crystals with direct gaps over 1.2 eV, it missed the refractive index measured below the gap by 3% on average, while Abbe numbers were about a quarter too high, and absorption near the edge was often only half the measured."}, "notes": ["If p, d or f levels of Sb and I form a band edge, spin–orbit coupling mixes them, which can brighten a weak or forbidden transition, though not one that parity forbids, and can shrink the spread between polarisations.", "The onsets share the error of HSE06's gap. In our tests on 31 oxides and halides of Zn, Cd, Ga, In, Ge, Sn or Sb, HSE06's gap was nearly always narrower than the measured one, by 0.55 eV on average.", "The remaining notes are on the crystal's structure and ground state.", "The gap in r²SCAN is typically 20 to 30% too narrow, by our tests.", "With spin–orbit coupling a gap in r²SCAN is usually too narrow, so it needn't be nearer the real one than the gap without."], "caution": "Some of these results are doubtful; see the notes after them.", "values": {"refractive_index_at_long_wavelengths": 2.03, "electronic_permittivity": 4.1, "refractive_index_at_589_nm": 2.11, "refractive_index_at_589_nm_by_polarisation": {"across c": 2.18, "along c": 1.98}, "birefringence_at_long_wavelengths": 0.169, "birefringence_at_589_nm": 0.206, "abbe_number": 15, "onset_of_direct_absorption_at_1_per_μm_eV": 3.86, "onset_above_band_gap_eV": 0.51, "onset_of_direct_absorption_at_10_per_μm_eV": 3.91, "direct_absorption_at_589_nm_per_μm": 0, "efficiency_of_an_ideal_solar_cell_0.5_μm_thick_by_direct_absorption_percent": 0.2}, "structure": {"cell": {"a": 5.771, "c": 9.588}, "sites": [["K", "1a", 0, 0, 0], ["Sb", "4h", "1/3", "2/3", 0.2836], ["O", "6i", 0.5, 0, 0.1732], ["I", "1b", 0, 0, 0.5]], "relaxed_in": "r²SCAN", "starting_structure": "a calculated one from the Alexandria database"}, "ground_state": {"method": "r²SCAN", "program": "dft", "energy_above_hull_meV_per_atom": 45, "magnetic_order": "none"}, "notes_on_the_results": {"notes": ["Every transition is moved up by 0.53 eV, which makes the least direct gap 3.70 eV, as in HSE06. The band gap in HSE06 is 3.36 eV, and without phonons nothing is absorbed between the two.", "The transition across r²SCAN's least direct gap, at Γ, is weak: its Kane energy 2|p|²/m is 0.86 eV, as a mean over polarisations (0.00 across c and 2.6 along c). That is summed over the 3 transitions within about 0.03 eV of the lowest. The first transition at that point whose mean Kane energy is 1 eV or more lies 1.09 eV higher.", "Some polarisation reaches 1 per μm at 3.76 eV, and at 3.87 eV all of them do, a spread of 0.11 eV. By axis, it is first reached at 3.87 eV across c and 3.76 eV along c.", "Up to 11 eV, the mean ε₂, smoothed by 0.1 eV, has peaks of 3.4 at 4.0 eV, 6.3 at 5.1 eV, 7.4 at 5.9 eV and 3.9 at 7.7 eV.", "Spin–orbit coupling, which is left out, narrows the least direct gap by 0.13 eV, and may move the onsets by as much."]}, "run_times": {"this_property": ["HSE06 single point with band energies (12 atoms, 48 k-points, bands at 5 k-points): 27 s on 16 vCPUs (Intel Xeon).", "r²SCAN single point with independent-particle optics (12 atoms, 75 k-points, 113 bands, k·p interpolation between the k-points): 76 s on 4 vCPUs (Intel Xeon).", "r²SCAN single point with independent-particle optics (12 atoms, 75 k-points, 1 k-point for the optics, 24 empty bands): 15 s on 4 vCPUs (Intel Xeon).", "Together these used 13 vCPU-minutes."]}}